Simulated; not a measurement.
{"material": "amorphous SiO₂/largely crystalline HfO₂ with an oxide layer of Ag, at 10.9×10¹⁴ cations/cm²", "family": "thinner and thicker dipole layers between amorphous silica and largely crystalline hafnia", "design": {"dopant": "Ag", "codopant": null, "share": 50, "cations": 12}, "added_cations_1e14_per_cm2": {"Ag": 10.88}, "method": "Learned potentials made this structure. NEP89 quenched the two films, and PET-MAD relaxed them, and then, with every mass set to 25 u, melted the middle of the stack at 5000 K, held it at 3200 K for 4.5 ps, cooled it to 1400 K in 9 ps and then to 100 K, and relaxed it. r²SCAN at 500 eV (PAW, Γ point, dipole correction) then relaxed it for up to 12 steps, towards 0.12 eV/Å. Atoms tagged 0 stayed where the potentials put them, and those tagged 2 moved as one body. The undoped stacks' and crystalline oxides' values were calculated beforehand in the DFT code, with the same PAW files. A threshold shift is the vacuum step of a blank, which is the same stack with a layer of HfO₂, less this stack's. The blank's layer has as many cations as this one. What HSE06 adds to the blank is taken from a blank with eight. No cell was tested for whether bonds still join the silica to the hafnia.", "check_against_measurements": "At this dose the method failed its check. With La, Al and Y, mean shifts from the blank were 0.37 V off, where predicting no shift gives 0.29, though the three came out in the measured order. From the stack with no layer, which wasn't the check's zero, they were 0.20 V off. The measured values were interpolated or scaled from other doses, and the other elements and quantities are unchecked at this one. No measured shift was compared for Ag.", "limits": "There is no silicon channel, gate metal or fixed charge, and the layer was put at the interface by hand. The potentials have no explicit long-range electrostatics. PET-MAD's energies favour large dipoles more than r²SCAN's do, so it probably exaggerates differences between layers. The slab's free faces can set its gap. The melt's height is fixed by an assumed volume for each oxide, which the added thickness mostly repeats.", "note": "This is one small glass. Its step scatters from glass to glass by 0.6 to 1.2 V, depending on the layer, so only the mean of many is a prediction. A state's shares are as the DFT code divides it among the atoms, and another division would give other shares.", "zero_of_the_shifts": "The blank only adds HfO₂ to HfO₂, which should shift nothing, yet its vacuum step lies 0.41 ± 0.05 V from that of the stack with no layer, for an unknown cause. So the zero of these shifts is unsure by about that much, and those from the blank were mostly more negative than the measured ones.", "threshold_shift_of_all_cells_V": {"mean": -1.134, "standard_error": 0.082, "cells": 111, "mean_from_the_stack_with_no_layer": -0.73}, "r2SCAN": {"vacuum_step_hafnia_less_silica_eV": -0.673, "slab_gap_eV": 0.341, "highest_filled_state_shares": {"Si": 0.01, "O": 0.48, "Hf": 0.02, "Ag": 0.49}, "lowest_empty_state_shares": {"Si": 0.0, "O": 0.51, "Hf": 0.02, "Ag": 0.47}, "threshold_shift_V": -0.83, "largest_force_left_eV_per_angstrom": 0.088, "dopants": {"Ag": {"effective_coordination_number": 2.61, "oxygen_bond_angstrom": 2.314, "share_of_its_oxygens_on_Si": 0.32, "share_of_its_oxygens_on_Hf": 0.73}}, "Si_O_Si_bridges": 46, "oxygens_on_one_Si": 4, "O_O_bonds": 0}, "structure_from_the_learned_potentials": {"cell_angstrom": [10.5, 10.5, 29.0], "elements": "Si O O Si O O Si O O O O O O O O O O O Si Si O Si O O O O Si Si O O Si O O Si Si O Si O Si Si O O O O Si Si O O O O O O O Si Si O O O Si Si Si O O Si O O O Si O O O Si O O O O Hf O O O O Hf O O O O Hf O O O O O O Hf O Hf O O Hf O O O O Hf Hf Hf Hf Hf O Hf Hf Hf Hf O Hf Hf Hf O Hf O O O O Hf O Hf O O O O O O O O O O Hf O O Hf O Hf O O Ag O O Ag Ag Ag O O Ag Ag Ag Ag Ag Ag Ag Ag O O", "tags": "001001101000110110010000100110111011001001111000011011011100100101110101111211211112112222121222212212221121211121221122111221112212122211222112111111111111111111", "positions_angstrom": [[9.808, 4.388, 5.843], [6.827, 3.411, 7.637], [9.608, 6.302, 11.918], [0.954, 9.727, 6.29], [6.502, 7.398, 5.294], [4.974, 6.791, 9.708], [3.028, 4.512, 9.017], [2.878, 5.903, 8.199], [8.647, 7.429, 9.64], [0.759, 0.532, 5.305], [5.803, 4.938, 5.846], [9.678, 7.114, 7.298], [5.593, 5.463, 12.198], [4.687, 4.498, 17.702], [9.866, 4.404, 7.458], [2.999, 8.305, 9.113], [9.466, 1.345, 11.662], [4.779, 7.23, 7.131], [6.358, 0.833, 6.278], [8.506, 0.173, 10.999], [8.28, 4.0, 5.449], [10.03, 7.358, 5.735], [0.396, 3.266, 5.35], [7.738, 0.859, 7.177], [6.19, 4.564, 9.921], [0.888, 8.255, 5.609], [6.811, 3.658, 6.04], [9.983, 6.894, 10.454], [2.276, 9.96, 11.049], [4.859, 0.7, 6.994], [0.084, 4.228, 8.879], [2.987, 7.542, 11.728], [6.122, 2.84, 12.071], [3.263, 0.778, 7.429], [5.814, 3.42, 8.86], [3.553, 4.793, 10.553], [3.914, 7.117, 8.474], [10.159, 9.804, 7.312], [5.762, 1.614, 11.11], [6.037, 6.415, 6.49], [4.265, 3.652, 8.456], [10.448, 3.712, 12.298], [5.902, 1.977, 9.55], [1.639, 3.752, 8.817], [5.056, 5.479, 10.66], [0.844, 1.93, 6.155], [7.196, 6.24, 7.648], [6.655, 10.052, 5.297], [10.175, 5.834, 5.168], [1.542, 1.949, 11.055], [0.072, 5.635, 9.634], [2.39, 1.992, 6.718], [0.653, 8.007, 10.446], [2.748, 0.945, 10.592], [7.415, 8.677, 5.692], [8.722, 9.34, 11.886], [9.9, 3.097, 9.815], [3.09, 0.978, 9.023], [9.21, 0.554, 7.824], [8.287, 7.394, 8.066], [10.496, 2.507, 11.208], [6.299, 2.237, 5.434], [8.869, 8.301, 5.047], [2.245, 8.352, 10.597], [10.222, 1.77, 7.355], [7.994, 4.515, 12.972], [4.182, 1.202, 11.384], [6.406, 4.188, 12.93], [7.6, 8.695, 7.334], [8.911, 0.252, 9.406], [2.43, 9.941, 6.958], [9.556, 4.988, 12.897], [2.75, 5.148, 20.266], [3.131, 2.46, 19.596], [5.906, 8.542, 17.142], [6.241, 9.005, 23.942], [6.06, 4.894, 16.175], [5.114, 8.972, 14.335], [2.743, 9.008, 23.944], [4.09, 5.604, 15.308], [2.745, 9.368, 16.353], [2.426, 9.298, 18.4], [5.784, 2.514, 19.509], [4.488, 6.602, 21.939], [2.892, 7.449, 18.832], [0.804, 5.646, 17.787], [4.486, 2.604, 23.515], [9.739, 6.566, 23.9], [0.99, 9.327, 22.13], [2.74, 3.753, 23.953], [7.004, 6.461, 15.423], [6.237, 1.311, 23.886], [10.243, 5.276, 14.33], [2.74, 10.442, 22.41], [0.982, 1.356, 21.93], [6.242, 10.442, 22.413], [4.486, 1.352, 21.93], [8.294, 7.793, 19.013], [9.741, 10.446, 22.416], [9.741, 9.01, 23.948], [8.232, 3.596, 19.484], [4.491, 9.325, 22.124], [7.99, 1.355, 21.934], [4.491, 7.858, 23.52], [1.099, 1.465, 19.752], [7.734, 1.738, 19.845], [0.987, 2.604, 23.52], [7.553, 7.568, 17.0], [6.234, 3.753, 23.943], [1.197, 6.347, 19.589], [9.526, 9.415, 18.644], [7.955, 5.674, 19.707], [7.992, 7.858, 23.521], [6.335, 0.169, 20.334], [6.238, 5.193, 22.419], [2.738, 5.194, 22.426], [4.442, 4.145, 19.597], [6.09, 5.196, 20.329], [0.99, 7.86, 23.525], [9.738, 1.314, 23.891], [7.474, 3.43, 16.469], [2.667, 10.438, 20.234], [4.189, 10.423, 18.132], [9.74, 5.196, 22.427], [7.993, 6.604, 21.938], [4.791, 9.752, 16.134], [9.681, 0.4, 20.229], [9.3, 1.283, 15.236], [7.99, 4.078, 22.133], [7.994, 9.327, 22.128], [9.182, 8.764, 16.717], [2.74, 6.565, 23.896], [5.926, 0.858, 15.818], [2.736, 1.311, 23.881], [0.989, 4.08, 22.138], [6.243, 6.562, 23.891], [7.704, 1.516, 16.328], [0.84, 0.143, 18.179], [4.485, 4.075, 22.128], [7.988, 2.607, 23.52], [9.737, 3.755, 23.952], [4.533, 0.933, 19.786], [0.482, 2.928, 18.767], [0.986, 6.607, 21.942], [9.493, 4.007, 17.486], [8.153, 0.717, 18.118], [6.892, 0.469, 11.28], [3.751, 6.795, 13.577], [3.66, 2.945, 15.083], [3.371, 6.57, 16.999], [5.798, 3.88, 14.376], [0.575, 8.311, 19.213], [1.914, 3.58, 17.179], [1.946, 5.143, 14.807], [6.857, 8.912, 13.106], [0.306, 2.884, 15.023], [9.235, 10.241, 13.831], [3.658, 9.62, 12.972], [1.939, 0.972, 16.057], [10.359, 6.79, 16.128], [7.26, 5.727, 17.824], [9.88, 5.568, 20.298]]}, "structure_after_r2SCAN": {"cell_angstrom": [10.5, 10.5, 29.0], "elements": "Si O O Si O O Si O O O O O O O O O O O Si Si O Si O O O O Si Si O O Si O O Si Si O Si O Si Si O O O O Si Si O O O O O O O Si Si O O O Si Si Si O O Si O O O Si O O O Si O O O O Hf O O O O Hf O O O O Hf O O O O O O Hf O Hf O O Hf O O O O Hf Hf Hf Hf Hf O Hf Hf Hf Hf O Hf Hf Hf O Hf O O O O Hf O Hf O O O O O O O O O O Hf O O Hf O Hf O O Ag O O Ag Ag Ag O O Ag Ag Ag Ag Ag Ag Ag Ag O O", "tags": "001001101000110110010000100110111011001001111000011011011100100101110101111211211112112222121222212212221121211121221122111221112212122211222112111111111111111111", "positions_angstrom": [[9.808, 4.388, 5.843], [6.827, 3.411, 7.637], [9.658, 6.352, 11.908], [0.954, 9.727, 6.29], [6.502, 7.398, 5.294], [4.98, 6.817, 9.699], [3.027, 4.512, 9.012], [2.878, 5.903, 8.199], [8.633, 7.425, 9.639], [0.759, 0.532, 5.305], [5.803, 4.938, 5.846], [9.678, 7.114, 7.298], [5.635, 5.54, 12.137], [4.768, 4.879, 17.432], [9.866, 4.404, 7.458], [3.01, 8.327, 9.083], [9.557, 1.33, 11.661], [4.779, 7.23, 7.131], [6.358, 0.833, 6.278], [8.566, 0.183, 11.024], [8.28, 4.0, 5.449], [10.03, 7.358, 5.735], [0.396, 3.266, 5.35], [7.738, 0.859, 7.177], [6.198, 4.568, 9.893], [0.888, 8.255, 5.609], [6.811, 3.658, 6.04], [9.991, 6.92, 10.425], [2.216, 10.015, 10.988], [4.859, 0.7, 6.994], [0.086, 4.236, 8.875], [2.946, 7.622, 11.68], [6.111, 2.882, 12.038], [3.263, 0.778, 7.429], [5.814, 3.404, 8.855], [3.567, 4.811, 10.544], [3.914, 7.117, 8.474], [10.159, 9.804, 7.312], [5.795, 1.612, 11.112], [6.037, 6.415, 6.49], [4.265, 3.652, 8.456], [10.492, 3.749, 12.238], [5.91, 1.967, 9.548], [1.641, 3.758, 8.805], [5.072, 5.494, 10.618], [0.844, 1.93, 6.155], [7.196, 6.24, 7.648], [6.655, 10.052, 5.297], [10.175, 5.834, 5.168], [1.606, 2.011, 11.046], [0.075, 5.644, 9.627], [2.39, 1.992, 6.718], [0.645, 8.045, 10.368], [2.783, 0.977, 10.583], [7.415, 8.677, 5.692], [8.783, 9.328, 11.865], [9.912, 3.09, 9.798], [3.123, 0.996, 9.017], [9.21, 0.554, 7.824], [8.287, 7.394, 8.066], [10.537, 2.512, 11.184], [6.299, 2.237, 5.434], [8.869, 8.301, 5.047], [2.222, 8.418, 10.536], [10.222, 1.77, 7.355], [8.038, 4.537, 12.887], [4.217, 1.182, 11.385], [6.445, 4.253, 12.833], [7.6, 8.695, 7.334], [8.922, 0.256, 9.41], [2.43, 9.941, 6.958], [9.602, 5.013, 12.84], [2.843, 5.369, 19.888], [3.236, 2.694, 19.19], [6.206, 8.927, 16.725], [6.362, 9.272, 23.544], [6.193, 5.148, 15.942], [4.965, 9.049, 14.008], [2.864, 9.275, 23.546], [4.139, 5.959, 15.154], [2.87, 9.269, 16.079], [2.524, 9.512, 18.103], [5.889, 2.758, 19.077], [4.608, 6.869, 21.542], [3.086, 7.694, 18.641], [1.188, 5.944, 17.353], [4.607, 2.871, 23.118], [9.86, 6.833, 23.503], [1.11, 9.594, 21.733], [2.86, 4.02, 23.556], [7.04, 6.711, 15.058], [6.358, 1.578, 23.489], [10.328, 5.276, 14.264], [2.861, 10.709, 22.013], [1.103, 1.624, 21.533], [6.362, 10.71, 22.016], [4.606, 1.619, 21.532], [8.483, 8.11, 18.548], [9.862, 10.713, 22.019], [9.862, 9.277, 23.551], [8.343, 3.849, 19.08], [4.611, 9.592, 21.727], [8.111, 1.622, 21.537], [4.612, 8.125, 23.123], [1.225, 1.741, 19.373], [7.86, 1.98, 19.435], [1.108, 2.871, 23.123], [7.76, 7.83, 16.573], [6.355, 4.02, 23.546], [1.307, 6.59, 19.26], [9.67, 9.724, 18.231], [8.073, 5.879, 19.329], [8.113, 8.126, 23.124], [6.457, 0.431, 19.919], [6.359, 5.46, 22.022], [2.859, 5.461, 22.028], [4.552, 4.379, 19.316], [6.214, 5.437, 19.938], [1.111, 8.127, 23.128], [9.858, 1.581, 23.494], [7.604, 3.69, 16.178], [2.793, 10.689, 19.849], [4.263, 10.666, 17.71], [9.86, 5.463, 22.029], [8.114, 6.872, 21.541], [4.885, 9.955, 15.79], [9.795, 0.66, 19.806], [9.181, 1.439, 14.752], [8.111, 4.346, 21.736], [8.115, 9.594, 21.731], [9.416, 9.021, 16.233], [2.861, 6.832, 23.499], [5.894, 1.122, 15.362], [2.856, 1.578, 23.484], [1.11, 4.347, 21.741], [6.364, 6.83, 23.494], [7.707, 1.78, 15.912], [0.994, 0.404, 17.778], [4.606, 4.343, 21.731], [8.109, 2.874, 23.123], [9.858, 4.022, 23.555], [4.662, 1.166, 19.386], [0.578, 3.196, 18.406], [1.106, 6.874, 21.545], [9.748, 4.36, 17.052], [8.271, 0.971, 17.68], [6.958, 0.514, 11.318], [3.786, 7.022, 13.449], [3.932, 2.648, 14.807], [3.419, 6.702, 16.886], [5.791, 4.023, 14.274], [0.71, 8.553, 18.795], [2.162, 3.423, 16.819], [2.146, 5.015, 14.571], [6.882, 8.832, 13.006], [0.395, 2.82, 14.755], [9.362, 9.781, 14.006], [3.044, 9.89, 13.244], [1.97, 0.818, 15.541], [10.586, 7.055, 15.675], [7.422, 6.024, 17.452], [10.014, 5.818, 19.869]]}, "run_times": ["melt and quench of 2 cells with the learned potential PET-MAD, 64 runs (162 atoms): 2,714 to 6,648 s each on 4 vCPUs (AMD EPYC, Intel Xeon).", "r²SCAN relaxation, 126 runs (162 atoms): 126 to 1,139 s each on 16 vCPUs (AMD EPYC, Intel Xeon).", "HSE06 single point, 3 runs (162 atoms): 479 to 527 s each on 16 vCPUs (AMD EPYC)."]}